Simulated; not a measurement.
{"formula": "LaY3Cr4O12", "space_group": "Pm", "property": "orbital make-up of the electronic states", "method": {"name": "r²SCAN+U (U = 1 eV on Cr), with Löwdin's projections of the states", "program": "our DFT code", "known_error": "In our tests on eleven compounds of Cr to Ni, VASP's U, which acts on other orbitals than our DFT code's, gave the d states 1 to 9 points more of the valence edge, in one made the lowest empty state another band's, and moved the d states' centre up by up to 0.4 eV and the anion's p down by up to 0.6 in the five where those were compared, while another choice of orbitals often changes a share by 10 to 60% of itself."}, "notes": ["Our DFT code projects the states on free atoms' orbitals, made orthogonal by Löwdin's method, and our own script averages over energy, so counts and shares are approximate.", "A shell's centre is the mean energy of the middle 80% of its filled states, over all its element's atoms, and its marks are the means around their 10% and 90% points. Its count includes its share of the bonds, so a formally empty shell has one too.", "What a shell has below the lowest energy that is counted, as in the 2s bands of N, O and F, is left out, so its count can be short.", "Energies are from the valence-band top, and states are counted down to −12 eV. A shell may have gaps between its marks, so its centre is a mean and needn't be a level. Weight in a distant band can pull a mark far out, and the centre too.", "The U lowers the filled states of the shell that it acts on and raises the empty ones, so these figures depend on its size.", "The shares of the highest filled and the lowest empty state are means over any states that are degenerate with them. Those within 0.3 eV can differ, since a flatter band nearby can outweigh that state.", "The rest of the states lies in shells that aren't named, such as most elements' outer s, or in no orbital, as between the atoms. Most metals' empty p shells aren't projected on, so their neighbours' counts and shares take in part of that weight.", "The d shells of La and Y are wide enough to take in part of the neighbours' states, so their weight in the filled states can be too high.", "The f shell of La is empty in the free atom, so its count is mixed in from other states, and its weight in the filled states depends much on the projection.", "The remaining notes are on the crystal's structure and ground state.", "In our tests on oxides, the gap in r²SCAN with a U missed measured ones by 0.5 eV on average, and was about as often too wide as too narrow.", "r²SCAN+U can choose the wrong magnetic order, or give one to a crystal that really has none."], "structure": {"cell": {"a": 5.317, "b": 7.621, "c": 5.53, "beta": 90.06}, "sites": [["La", "1a", 0.0008, 0, -0.0003], ["Y", "1a", 0.4741, 0, 0.5125], ["Y", "1b", 0.5067, 0.5, 0.3907], ["Y", "1b", 0.9749, 0.5, 0.8854], ["Cr", "2c", 0.4898, 0.2542, 0.9523], ["Cr", "2c", 0.9928, 0.2534, 0.4504], ["O", "1a", 0.5647, 0, 0.9167], ["O", "1a", 0.8883, 0, 0.4368], ["O", "1b", 0.0952, 0.5, 0.4832], ["O", "1b", 0.3853, 0.5, 0.9903], ["O", "2c", 0.1961, 0.209, 0.7428], ["O", "2c", 0.3006, 0.2021, 0.2573], ["O", "2c", 0.6933, 0.3063, 0.6559], ["O", "2c", 0.7929, 0.3066, 0.1527]], "relaxed_in": "r²SCAN+U (U = 1 eV on Cr)", "starting_structure": "a guess, made by putting other elements into another crystal's structure, and relaxing or resizing it with learned potentials"}, "values": {"filled_shells": {"La 5d": {"electrons_per_atom": 1.2, "centre_eV": -3.74, "lower_mark_eV": -5.4, "upper_mark_eV": -1.6}, "La 4f": {"electrons_per_atom": 0.2, "centre_eV": -2.61, "lower_mark_eV": -4.7, "upper_mark_eV": -0.8}, "Y 4d": {"electrons_per_atom": 1.2, "centre_eV": -3.69, "lower_mark_eV": -5.3, "upper_mark_eV": -1.6}, "Cr 3d": {"electrons_per_atom": 4.1, "centre_eV": -2.3, "lower_mark_eV": -5.0, "upper_mark_eV": -0.2}, "O 2p": {"electrons_per_atom": 5.0, "centre_eV": -3.24, "lower_mark_eV": -5.1, "upper_mark_eV": -1.3}}, "shares_within_0.3_eV_of_the_valence_band_top_percent": {"Cr 3d": 56, "O 2p": 39, "Y 4d": 2, "La 5d": 1, "the rest": 3}, "shares_within_0.3_eV_of_the_conduction_band_bottom_percent": {"Cr 3d": 80, "O 2p": 8, "Y 4d": 2, "La 4f": 1, "La 5d": 1, "the rest": 9}, "shares_of_the_highest_filled_state_percent": {"Cr 3d": 54, "O 2p": 42, "Y 4d": 1, "the rest": 2}, "shares_of_the_lowest_empty_state_percent": {"Cr 3d": 83, "O 2p": 5, "Y 4d": 2, "La 5d": 1, "the rest": 9}}, "ground_state": {"method": "r²SCAN+U", "program": "our DFT code", "energy_above_hull_meV_per_atom": 13, "magnetic_order": "antiferromagnetic"}, "run_times": {"this_property": ["Our DFT code, r²SCAN+U single point with density of states (20 atoms, 100 k-points, 880-point k-mesh for the density of states, spin-polarised): 15 min on 16 vCPUs (AMD EPYC)."]}}